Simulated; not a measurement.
{"formula": "La6RuIr2Au", "space_group": "R3", "property": "Mössbauer parameters", "of": {"nucleus": "197Au"}, "method": {"name": "r²SCAN", "program": "dft", "known_error": "Those of linear gold(I) were 11 to 38% too small, and those of square-planar gold(III) up to 1.9 mm/s off, most of all where the measured one is near zero."}, "notes": ["Spin–orbit coupling is left out, which can move the gradients at and beside Ir and Au. In our tests it moved some heavy elements' by next to nothing, and Bi's in Bi₂Se₃ by over half.", "The line was fitted to shifts from −1.47 to +2.45 mm/s, so one outside that range may be further off."], "values": {"sites": {"Au": {"isomer_shift_mm_per_s": null, "quadrupole_splitting_mm_per_s": -1.29, "Vzz_1e21_V_per_m2": -12.2, "asymmetry": 0, "Vzz_axis": "along c (towards a neighbouring Ir)"}}}, "structure": {"cell": {"a": 7.287, "c": 20.135}, "sites": [["La", "9b", 0.0021, 0.3456, 0], ["La", "9b", 0.005, 0.6447, 0.1737], ["Ru", "3a", 0, 0, 0.5876], ["Ir", "3a", 0, 0, 0.418], ["Ir", "3a", 0, 0, 0.9239], ["Au", "3a", 0, 0, 0.0892]], "relaxed_in": "r²SCAN", "starting_structure": "a calculated one from the Alexandria database"}, "ground_state": {"method": "r²SCAN", "program": "dft", "energy_above_hull_meV_per_atom": 67, "magnetic_order": "none"}, "notes_on_the_results": {"notes": ["The parameters are for atoms at rest. Velocities are for the γ ray of 77.3 keV. The splitting has the sign of eQVzz, for the ground level's tabulated quadrupole moment Q of +547 mb (Stone, IAEA, INDC(NDS)-0833, 2021).", "At Au the isomer shift comes out as +8.68 mm/s.", "By Löwdin's projections in the DFT code, Au's d orbitals hold 9.60 electrons, and dxy + dx²−y² − (dxz + dyz)/2 − dz² is 0.00, with z along the axis of Vzz. These counts move charge from anions to cations, so they compare only between sites with like neighbours, and to about 0.03 electron. A positive imbalance makes Vzz more positive, but uneven p orbitals, which aren't counted, often outweigh it.", "The isomer shift is against a source in Pt, from the density at the nucleus by a straight line that is fitted to the measured shifts of 12 sites. It misses those by nearly a fifth of their range, so the shift isn't given as a value."]}, "run_times": {"this_property": ["r²SCAN single point with electric field gradients (10 atoms, 11×11×11 k-mesh): 1.9 min on 16 vCPUs (Intel Xeon).", "r²SCAN single point with electric field gradients on a coarser k-mesh as a check (10 atoms, 9×9×9 k-mesh): 5.2 min on 4 vCPUs (Intel Xeon).", "r²SCAN single point (10 atoms, 324 k-points): 24 s on 16 vCPUs (AMD EPYC).", "Together these used 57 vCPU-minutes."]}}